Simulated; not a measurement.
{"formula": "WSe2", "space_group": "P6_3/mmc", "property": "relaxed structure and ground state", "method": {"name": "optB88-vdW", "program": "VASP 6.6.1", "in_general": "The crystal is relaxed with density functional theory in VASP, a plane-wave PAW code, using optB88-vdW, a nonlocal van der Waals functional, with spin. DFT starts from a learned potential's guess (PET-MAD or PET-OMat) where that lies near the starting structure, and from the starting structure too where the guess goes far. A few collinear magnetic orders are tried wherever a moment survives, and the relaxation keeps the starting symmetry unless such an order lowers it. All this is at 0 K, for perfectly ordered crystals, without zero-point energy, spin–orbit coupling or a Hubbard U. VASP gives the energies, forces and stresses, and our own optimiser moves the atoms and the cell, with the stress corrected for the finite cutoff."}, "structure": {"cell": {"a": 3.33, "c": 13.233}, "sites": [["W", "2c", "1/3", "2/3", 0.25], ["Se", "4f", "1/3", "2/3", 0.6226]], "relaxed_in": "optB88-vdW", "starting_structure": "a measured one from the Crystallography Open Database", "before_relaxation": {"space_group": "P6_3/mmc", "cell": {"a": 3.282, "c": 12.96}, "sites": [["W", "2c", "1/3", "2/3", 0.25], ["Se", "4f", "1/3", "2/3", 0.6211]]}}, "values": {"volume_Å3_per_atom": 21.18, "density_g_per_cm3": 8.93, "formation_energy_eV_per_atom": -0.544, "band_gap_eV": 0.99, "least_direct_gap_eV": 1.44, "magnetic_order": "none"}, "measured": ["Measured at an unlisted temperature: a = 3.282 Å and c = 12.960 Å (Schutte et al., Journal of Solid State Chemistry, 1987; COD 9012193). The relaxed volume is 5.1% larger. In the measured cell, the relaxed fractional coordinates put every atom within 0.02 Å of its measured place."], "notes_on_the_results": {"notes": ["Relaxed WSe₂: space group P6_3/mmc, 6 atoms in the primitive cell, 21.18 Å³ per atom, 8.93 g/cm³", "Neighbours: W has 6 Se at 2.56 Å and 6 W at 3.33 Å [WSe₆ trigonal prism]. Se has 3 W at 2.56 Å.", "The strongest bonds, judged by their lengths, form layers, and the shortest contact between those is Se–Se at 3.77 Å.", "Formation energy: −0.544 eV per atom, from bcc W (space group Im-3m) and trigonal Se (space group P3_121).", "Magnetism: no moments survive from a start with parallel spins.", "Band gap (optB88-vdW): 0.99 eV, indirect, from Γ to a point near k = (0.18, 0.18, 0). The least direct gap is 1.44 eV, at K. Here k is in the reciprocal axes of the conventional cell."]}, "run_times": {"this_calculation": ["VASP, optB88-vdW single point (6 atoms, 72 k-points, spin-polarised, light settings): 25 s on 16 vCPUs (AMD EPYC).", "The learned potential PET-OMat, finite-difference Hessian to precondition DFT's relaxation, 3 runs (6 atoms): 9 s each on 4 vCPUs (AMD EPYC), summing to 27 s.", "VASP, optB88-vdW relaxation, 3 runs (6 atoms): from 48 s (72 k-points, 3 steps) to 1.9 min (72 k-points, 7 steps) on 16 vCPUs (AMD EPYC), summing to 3.6 min.", "VASP, optB88-vdW single point with band energies (6 atoms, 98 k-points, bands at 88 k-points): 34 s on 16 vCPUs (AMD EPYC).", "Together these used 76 vCPU-minutes."]}}